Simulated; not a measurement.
{"formula": "Ca2MnRh2", "space_group": "Immm", "property": "plasma frequency and Fermi velocity", "method": {"name": "r²SCAN", "program": "The DFT code and BoltzTraP2 26.3.1", "known_error": "In our tests on 28 metals, its plasma frequencies missed the measured ones by 13% in the median and were mostly too high, most of all in the magnets Fe and FeSn, at 1.7 and 2.6 times the measured."}, "notes": ["BoltzTraP2 interpolated the bands from 6460 irreducible k-points. The sums over the Fermi surface are at 300 K, without spin–orbit coupling. The plasma frequency is Drude's, unscreened. All electrons are taken to have one mean free path λ, which isn't calculated. Correlations that make electrons heavier are left out.", "These are the figures of the magnetic order that is given, and can change much with that order.", "The remaining notes are on the crystal's structure and ground state.", "r²SCAN can give a metal moments that are too large, or that the real one lacks, and can choose the wrong order."], "values": {"plasma_frequency_eV": 3.46, "rms_fermi_velocity_1e5_m_per_s": 4.87, "resistivity_times_mean_free_path_1e-16_ohm_m2": 20.9, "lowest_plasma_frequency_eV": 3.0, "highest_plasma_frequency_eV": 3.86, "resistivity_times_mean_free_path_along_best_axis_1e-16_ohm_m2": 17.5, "resistivity_times_mean_free_path_along_worst_axis_1e-16_ohm_m2": 27.7}, "structure": {"cell": {"a": 4.083, "b": 5.694, "c": 8.862}, "sites": [["Ca", "4i", 0, 0, 0.2979], ["Mn", "2b", 0, 0.5, 0.5], ["Rh", "4g", 0, 0.2643, 0]], "relaxed_in": "r²SCAN", "starting_structure": "a calculated one from the Alexandria database"}, "ground_state": {"method": "r²SCAN", "program": "dft", "energy_above_hull_meV_per_atom": 0, "magnetic_order": "antiferromagnetic"}, "notes_on_the_results": {"notes": ["The plasma frequency is 3.86 eV along b, 3.45 along a and 3.00 along c, with a root mean square of 3.46. On their own k-mesh, these sums have 0.40 states per eV and atom at the Fermi level.", "The resistivity times λ is 17.5 × 10⁻¹⁶ Ω m² along b, 20.0 along a and 27.7 along c, with a harmonic mean of 20.9."]}, "run_times": {"this_property": ["r²SCAN single point with band energies, 23 runs (10 atoms, 432 k-points, spin-polarised): from 27 s (bands at 114 k-points) to 53 s (bands at 320 k-points) on 16 vCPUs (AMD EPYC), summing to 16 min.", "BoltzTraP2, band interpolation and Boltzmann transport, 4 runs (10 atoms, 12 bands): from 5 s (114 irreducible k-points) to 24 s (2,186 irreducible k-points) on 4 vCPUs (AMD EPYC), summing to 44 s.", "BoltzTraP2, band interpolation and Boltzmann transport (10 atoms, 12 bands, 6,460 irreducible k-points): 97 s on 32 vCPUs (AMD EPYC).", "Together these used 5.1 vCPU-hours."]}}